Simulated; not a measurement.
{"material": "amorphous Ge₂₁Te₆₅S₁₄", "family": "selector and phase-change alloys", "design": {"base": "Te", "second": "S", "second_percent": 14, "third": "Ge", "third_percent": 21, "fourth": null, "fourth_percent": 0}, "nominal_atomic_percent": {"Ge": 21.0, "S": 14.0, "Te": 65.0}, "method": "One cell of this glass, which learned potentials quenched from the melt and DFT then relaxed. One cell's values scatter about the glass's. The melts were cooled under a load, which was chosen to bring six trial glasses near their measured densities. So fast a quench leaves more disorder than a real glass has, and the composition may really crystallise or unmix. VASP then calculated the cells in r²SCAN+rVV10 at one k-point, without spin. A cell counts as relaxed if no force is over 0.15 eV/Å. A learned potential proposes how the ions follow a strain or a field, and directions in which it slides are pinned. That can leave one cell's modulus a fifth too high. The moduli are Voigt's averages, an upper bound. Neighbours are counted within 0.4 Å of the sum of their covalent radii but not across four-membered rings, and their means are over the atoms. The mean bond length averages each kind of bond's median. The formation energy is from the elements' crystals and molecules, whose runs had their own cutoff and k-meshes, with no correction. The electrons' responses are plain r²SCAN's. The spectrum is of independent electrons on a finer mesh, with the empty bands raised by HSE06's shift. Tauc's line is fitted where α is 100,000 to 400,000 per cm. The index is at 1550 nm, from that spectrum alone. The index leaves out the defects' absorption, below the Tauc gap or under 0.25 eV in r²SCAN. A nearly gapless cell's index can be a fifth from the others'.", "check_against_measurements": {"summary": "Against measurements on chalcogenide films and glasses, this method's mean error, and its root-mean-square error in a change, were: density 3% low and 4% (32 cases, and 1 with no value); Young's modulus 14% low and 20% (32 cases); index 7% high and 11% (18 cases); dielectric constant κ 4% high and 24% (8 cases, and 2 with no value); Tauc gap 22% low and 29% (27 cases). Over amorphous materials of all sorts, they were 1% high and 2% for 50 bond lengths, and 1% high and 13% for 53 coordination numbers. Between like materials the Tauc gap did no better than predicting no change. There were too few cases to judge dielectric constant κ. No formation energy or thermal conductivity was compared.", "properties": {"density": {"bar": "met", "least_change_taken_as_resolved": "10%"}, "Young's modulus": {"bar": "missed, with an error in a change of 20%, against a bar of 13% and 44% for predicting no change", "least_change_taken_as_resolved": "22%"}, "refractive index": {"bar": "missed, with an error in a change of 11%, against a bar of 3.5% and 22% for predicting no change", "least_change_taken_as_resolved": "13%"}, "mean bond length": {"bar": "missed, with an error in a change of 2.7% among films, against a bar of 2% and 22% for predicting no change", "least_change_taken_as_resolved": "4%"}, "mean coordination number": {"bar": "missed, with an error in a change of 13% (15% among films), against a bar of 10% and 69% for predicting no change", "least_change_taken_as_resolved": "17%"}}, "failed": {"Tauc gap, between like materials": "an error in a change of 29%, against a bar of 9% and 24% for predicting no change"}}, "atoms_in_the_cell": {"Ge": 21, "S": 14, "Te": 65}, "density_g_per_cm3": 4.97, "youngs_modulus_gpa": 19.954, "mean_coordination": 2.54, "mean_bond_length_angstrom": 2.609, "formation_energy_ev_per_atom": -0.004, "refractive_index": 3.675, "tauc_gap_ev": 0.836, "bulk_modulus_gpa": 15.394, "shear_modulus_gpa": 7.771, "hse06_gap_between_levels_at_gamma_ev": 1.233, "failures": ["It gave no response to a field. The electrons didn't reach self-consistency."], "structure_from_the_learned_potential": {"cubic_cell_side_angstrom": 14.846, "positions_angstrom": {"Ge": [[1.54, 14.27, 5.517], [6.832, 8.352, 3.791], [10.458, 1.782, 12.776], [4.141, 10.935, 2.337], [12.338, 7.927, 7.816], [13.373, 3.644, 12.118], [0.482, 10.918, 7.114], [10.831, 0.413, 5.063], [10.426, 5.27, 13.366], [12.67, 13.078, 13.527], [0.605, 14.434, 7.747], [1.237, 5.738, 13.502], [13.856, 2.358, 6.143], [11.214, 4.937, 6.53], [13.747, 4.788, 8.711], [0.933, 9.418, 12.472], [5.468, 4.327, 6.386], [1.101, 8.554, 3.864], [3.561, 1.438, 7.343], [8.829, 7.235, 7.491], [3.982, 3.133, 14.084]], "S": [[0.1, 4.178, 6.955], [0.965, 12.456, 8.73], [10.419, 3.267, 14.446], [13.979, 7.018, 9.083], [3.417, 3.402, 6.301], [9.024, 5.15, 6.701], [11.634, 4.179, 8.6], [12.475, 1.62, 11.824], [3.723, 14.499, 5.993], [12.149, 5.468, 11.909], [14.747, 3.607, 10.34], [12.238, 6.807, 5.911], [1.811, 1.213, 8.707], [10.421, 7.867, 8.977]], "Te": [[9.815, 12.035, 7.478], [3.295, 2.603, 11.626], [2.247, 11.55, 13.22], [13.052, 0.527, 7.862], [4.476, 2.294, 2.924], [0.803, 12.153, 0.72], [8.668, 5.486, 11.458], [4.951, 6.811, 5.856], [13.666, 9.985, 10.978], [2.964, 14.752, 12.16], [13.168, 13.844, 3.133], [10.277, 14.228, 13.999], [12.389, 10.846, 0.013], [14.795, 3.601, 14.254], [0.664, 1.526, 4.274], [4.451, 10.893, 10.346], [1.921, 8.843, 7.688], [8.922, 8.866, 5.46], [2.281, 9.303, 1.49], [6.471, 12.63, 9.56], [7.013, 0.26, 6.572], [8.956, 9.516, 2.177], [3.202, 13.399, 2.053], [12.782, 10.386, 7.031], [4.008, 6.031, 3.315], [5.804, 14.685, 2.915], [5.666, 1.317, 8.859], [10.134, 9.061, 12.717], [6.225, 4.337, 8.88], [10.247, 5.779, 2.801], [14.617, 14.606, 14.386], [4.106, 10.458, 7.561], [3.101, 8.221, 11.627], [1.194, 11.824, 4.732], [7.368, 5.281, 2.747], [8.043, 11.931, 1.229], [13.462, 12.682, 11.052], [1.844, 5.895, 10.948], [9.356, 1.541, 7.115], [5.609, 13.991, 12.238], [13.383, 8.737, 3.021], [14.682, 7.819, 14.244], [6.248, 5.621, 12.761], [6.212, 8.221, 14.134], [10.054, 7.328, 0.152], [7.092, 3.212, 4.531], [5.632, 11.098, 0.149], [7.487, 10.606, 7.653], [9.447, 0.968, 2.757], [7.46, 9.439, 12.062], [6.568, 2.871, 14.439], [8.856, 12.868, 11.978], [8.72, 2.205, 10.929], [5.539, 10.757, 4.479], [12.028, 1.082, 1.668], [2.573, 1.753, 0.946], [11.932, 3.318, 4.652], [9.475, 14.604, 9.788], [3.528, 5.627, 14.75], [11.294, 11.903, 2.541], [6.465, 0.111, 0.016], [9.346, 12.927, 4.887], [6.589, 7.215, 8.794], [1.19, 5.868, 3.487], [13.177, 6.165, 2.141]]}}, "structure_relaxed_by_dft": {"cubic_cell_side_angstrom": 15.082, "positions_angstrom": {"Ge": [[1.569, 14.568, 5.549], [6.853, 8.81, 3.816], [10.647, 1.66, 13.006], [4.235, 11.316, 2.373], [12.554, 7.897, 7.942], [13.474, 3.673, 12.31], [0.497, 11.123, 7.171], [10.917, 0.474, 5.145], [10.371, 5.149, 13.439], [12.941, 13.424, 13.705], [0.675, 14.675, 7.804], [1.191, 5.891, 13.602], [14.116, 2.426, 6.306], [11.359, 4.924, 6.665], [13.918, 4.807, 8.909], [0.882, 9.641, 12.635], [5.514, 4.302, 6.576], [0.838, 9.219, 3.998], [3.654, 1.41, 7.445], [8.981, 7.225, 7.647], [3.918, 3.2, 14.273]], "S": [[0.099, 4.222, 7.171], [0.957, 12.657, 8.772], [10.5, 3.215, 14.625], [14.184, 7.033, 9.241], [3.441, 3.412, 6.475], [9.158, 5.124, 6.889], [11.814, 4.156, 8.723], [12.745, 1.545, 12.212], [3.765, 14.786, 5.984], [12.103, 5.376, 11.972], [14.879, 3.615, 10.549], [12.408, 6.789, 6.017], [1.904, 1.172, 8.827], [10.628, 7.792, 9.104]], "Te": [[10.106, 12.438, 7.159], [3.224, 2.642, 11.826], [2.274, 11.679, 13.497], [13.354, 0.544, 7.965], [4.564, 2.513, 2.937], [0.864, 12.463, 0.726], [8.633, 5.404, 11.52], [5.187, 6.851, 6.173], [13.752, 10.306, 11.317], [3.128, 15.016, 12.321], [13.381, 13.986, 3.192], [10.454, 14.352, 14.204], [12.803, 11.048, 14.792], [14.89, 3.836, 14.45], [0.643, 1.629, 4.4], [4.69, 10.877, 10.501], [2.075, 9.09, 7.589], [8.985, 8.927, 5.63], [2.356, 9.571, 1.785], [6.515, 12.914, 9.97], [7.277, 0.066, 6.423], [8.967, 9.692, 2.232], [3.324, 13.793, 1.902], [13.035, 10.365, 7.162], [4.049, 6.117, 3.556], [5.895, 0.029, 2.79], [5.813, 1.308, 8.865], [10.29, 8.916, 13.003], [6.273, 4.148, 9.05], [9.68, 6.655, 3.538], [14.93, 14.865, 14.709], [4.372, 10.541, 7.669], [2.968, 8.383, 11.64], [1.072, 12.078, 4.761], [7.404, 5.281, 2.855], [8.037, 12.128, 1.18], [13.647, 13.013, 11.215], [1.766, 5.989, 11.051], [9.446, 1.538, 7.245], [5.753, 14.242, 12.415], [13.558, 8.537, 2.773], [15.001, 8.03, 14.435], [6.17, 5.669, 12.772], [6.228, 8.231, 14.198], [10.091, 7.188, 15.06], [7.14, 3.196, 4.723], [5.699, 11.164, 0.14], [8.155, 10.689, 7.895], [9.72, 1.304, 2.83], [7.594, 9.429, 12.215], [6.547, 3.058, 14.546], [8.965, 13.006, 12.084], [8.961, 2.052, 11.111], [5.671, 11.187, 4.532], [12.276, 1.051, 1.763], [2.542, 1.962, 1.038], [12.111, 3.255, 4.83], [9.658, 14.707, 9.886], [3.475, 5.729, 14.865], [11.856, 11.884, 2.246], [6.81, 0.341, 0.134], [9.073, 13.404, 4.787], [6.693, 7.242, 8.851], [1.466, 6.47, 4.588], [14.685, 5.993, 2.552]]}}, "run_times": ["melt and quench on a learned NEP in LAMMPS, and an anneal on PET-MAD-S 1.6, 6 runs (100 atoms): 758 to 999 s each on 4 vCPUs (AMD EPYC).", "r²SCAN+rVV10 relaxation in VASP, 6 runs (100 atoms): 791 to 1,543 s each on 16 vCPUs (AMD EPYC, Intel Xeon).", "r²SCAN response to a field in VASP, 2 runs (100 atoms): 1,945 to 5,964 s each on 16 vCPUs (AMD EPYC, Intel Xeon).", "r²SCAN+rVV10 force constants in VASP, 2 runs (100 atoms): 683 to 957 s each on 16 vCPUs (AMD EPYC, Intel Xeon).", "r²SCAN+rVV10 elastic constants in VASP, 6 runs (100 atoms): 761 to 2,133 s each on 16 vCPUs (AMD EPYC, Intel Xeon).", "HSE06 levels in VASP, 4 runs (100 atoms): 114 to 328 s each on 16 vCPUs (AMD EPYC, Intel Xeon).", "r²SCAN optical spectrum in VASP, 4 runs (100 atoms): 483 to 916 s each on 16 vCPUs (AMD EPYC, Intel Xeon).", "r²SCAN response to a field in VASP, with no result, 2 runs: 166 to 12,648 s each on 16 vCPUs (AMD EPYC)."]}